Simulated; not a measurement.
{"material": "amorphous Ge₂₉S₇₁", "nominal_atomic_percent": {"Ge": 29.0, "S": 71.0}, "how_its_cells_were_made": "A learned potential (a NEP) cooled 6 melts of about 100 atoms (starting temperature 1200 K) at 0.7 K/ps, under 0.3 GPa, and another, PET-MAD, annealed them. VASP, in r²SCAN+rVV10 without spin, then relaxed each glass's atoms and volume at 0 K. The melts were cooled under a load, which was chosen to bring six trial glasses near their measured densities. So fast a quench leaves more disorder than a real glass has, and the composition may really crystallise or unmix.", "cell": "Number 2 of 6. One cell's values scatter about the glass's.", "atoms_in_the_cell": {"Ge": 29, "S": 71}, "structure": {"method": "A learned potential's quench, last relaxed in r²SCAN+rVV10 by our DFT code.", "cubic_cell_side_angstrom": 14.18, "positions_angstrom": {"Ge": [[2.44, 11.55, 10.16], [1.74, 6.28, 6.18], [13.36, 2.85, 2.0], [8.87, 4.11, 0.7], [12.75, 13.72, 0.75], [2.95, 2.29, 10.59], [8.84, 10.07, 4.16], [3.9, 7.19, 3.77], [10.24, 2.48, 8.98], [0.22, 5.28, 0.71], [12.65, 7.34, 11.93], [3.98, 4.52, 6.06], [12.09, 13.86, 8.7], [1.03, 4.7, 11.71], [6.57, 1.59, 1.46], [12.55, 5.75, 6.92], [4.22, 13.82, 2.72], [9.65, 6.24, 6.01], [4.08, 1.1, 7.36], [0.12, 12.34, 7.73], [10.65, 4.51, 3.63], [11.02, 12.22, 2.48], [8.53, 3.18, 11.63], [4.69, 0.93, 13.64], [5.48, 10.54, 3.56], [4.56, 8.94, 0.56], [10.28, 8.9, 11.41], [11.32, 11.82, 6.07], [3.63, 9.77, 12.07]], "S": [[6.74, 4.29, 12.37], [11.16, 2.78, 6.94], [10.27, 5.55, 1.72], [11.66, 1.26, 10.19], [13.18, 12.17, 9.65], [5.16, 8.26, 12.69], [6.24, 10.07, 1.51], [11.64, 6.34, 4.75], [4.88, 8.85, 4.9], [8.88, 4.42, 4.99], [6.39, 0.07, 3.06], [13.06, 11.73, 1.72], [1.71, 7.38, 4.24], [9.82, 12.25, 11.41], [1.78, 4.07, 5.91], [2.86, 10.24, 14.13], [7.91, 1.23, 10.69], [1.83, 12.97, 11.85], [13.1, 5.26, 11.24], [3.07, 1.28, 3.81], [10.08, 10.68, 12.75], [4.43, 0.84, 11.43], [1.82, 9.46, 10.77], [3.7, 6.48, 7.2], [13.02, 3.59, 7.24], [0.03, 7.12, 7.38], [1.99, 5.44, 13.58], [3.57, 13.53, 0.58], [5.44, 13.91, 8.16], [2.26, 1.66, 8.61], [14.1, 8.25, 13.37], [2.26, 5.38, 10.0], [4.7, 2.68, 0.87], [13.49, 7.33, 0.92], [10.86, 13.24, 4.43], [7.54, 5.53, 13.8], [9.75, 10.43, 2.16], [8.06, 2.92, 2.38], [11.71, 2.6, 3.54], [9.79, 2.72, 13.42], [10.3, 12.99, 7.69], [2.28, 11.94, 7.95], [8.03, 11.85, 10.5], [13.61, 0.21, 7.15], [12.9, 3.74, 0.02], [4.05, 7.04, 1.56], [7.89, 7.59, 5.93], [6.91, 0.51, 13.73], [10.28, 9.86, 5.84], [0.05, 0.81, 1.89], [8.43, 8.58, 10.21], [8.49, 10.38, 9.14], [10.56, 13.96, 1.15], [1.07, 2.47, 11.77], [3.94, 4.32, 10.58], [0.24, 12.08, 12.76], [0.6, 4.4, 2.73], [8.12, 7.94, 3.91], [5.3, 2.96, 6.78], [4.58, 11.33, 10.76], [9.78, 4.31, 10.17], [2.61, 0.49, 5.63], [10.71, 6.43, 7.95], [13.39, 10.97, 6.22], [4.85, 5.2, 4.1], [8.25, 1.52, 8.67], [12.2, 8.76, 10.26], [3.7, 11.87, 3.7], [7.17, 11.41, 4.74], [10.6, 7.21, 12.82], [12.9, 13.48, 12.72]]}}, "density": {"method": "The volume that VASP's r²SCAN+rVV10 gave after the learned potential's quench.", "known_error": "It was about 4% under the measured density in 32 chalcogenide glasses and films.", "g_per_cm3": 2.55}, "thermal_conductivity": {"method": "Calculated by the harmonic theory of Allen and Feldman, in r²SCAN+rVV10 without spin, by our plane-wave PAW DFT code. That relaxed the cell's atoms again at its volume, to 0.003 eV/Å, and found its force constants by perturbation theory, at 300 eV and Γ. They were interpolated to 4×4×4 wavevectors, with the long-ranged forces of the Born charges. A mode's diffusivity sums its couplings to the others by the heat flux, and we gave that sum's delta function a Gaussian's standard deviation of 0.62 meV, which is four spacings of the lower half of the modes. The modes have Bose–Einstein statistics, and the structure is frozen at every temperature. Anharmonicity, the long free paths of sound waves, any electrons' heat and a film's interfaces are left out.", "known_error": "It usually reads low, and it failed its check on changes. For about 35 chalcogenide glasses and films at room temperature, it gave a median of about 0.75 of the measured value, and 0.6 to 1.15 for eight in ten. Most bulk selenides read about 0.7, as did Ge₂Sb₂Te₅, the best-measured film, while one laboratory's films and two Te-rich glasses mostly read high. It followed the changes among bulk Ge–Ga–Se glasses, but among like tellurides it did worse than assuming none. Other temperatures are unchecked, and many such glasses soften or crystallise below 600 K.", "at_300_k_w_per_m_k": 0.19, "along_x_y_and_z_at_300_k_w_per_m_k": [0.17, 0.169, 0.23], "by_temperature_w_per_m_k": {"100 K": 0.151, "150 K": 0.17, "200 K": 0.18, "250 K": 0.186, "300 K": 0.19, "400 K": 0.194, "500 K": 0.196, "600 K": 0.197}}, "dielectric_response": {"method": "Perturbation theory in r²SCAN+rVV10 by our DFT code, on one shifted k-point, with the ions' part from the harmonic modes at Γ. One soft mode can dominate that part in a cell.", "known_error": "These weren't checked against measurements, and defect levels in a quenched cell's gap can inflate them. In 99 chalcogenide cells the electronic constant was a median 6% above that of a method in VASP, and the static one 9%.", "electronic_dielectric_constant": 4.35, "static_dielectric_constant": 5.98, "mean_born_charges_e": {"Ge": 2.44, "S": -1.0}}, "run_times": ["r²SCAN+rVV10 relaxation, perturbation theory with a field and Allen–Feldman sums in our DFT code (100 atoms): 579 s on 16 vCPUs (AMD EPYC)."]}